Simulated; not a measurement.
{"formula": "NbSe3", "space_group": "P2_1/m", "property": "band gap", "method": {"name": "HSE06, without phonons or spin–orbit coupling", "program": "dft", "known_error": "In our tests HSE06 closed several narrow gaps, of up to 0.3 eV, and an optical one of 0.75 eV. A zero can also be false where the real crystal has a lower symmetry."}, "notes": ["The calculation keeps the crystal's symmetry, so it could miss a gap that needs orbitals or charges to order, or atoms to pair.", "The remaining notes are on the crystal's structure and ground state.", "A crystal with this formula and space group has been made, but this one began from another, predicted structure, and needn't have the same arrangement of atoms."], "structure": {"cell": {"a": 9.907, "b": 3.505, "c": 10.504, "beta": 106.47}, "sites": [["Nb", "2e", 0.0481, 0.25, 0.329], ["Nb", "2e", 0.3745, 0.25, 0.8067], ["Se", "2e", 0.1198, 0.25, 0.6011], ["Se", "2e", 0.4248, 0.25, 0.0845], ["Se", "2e", 0.5785, 0.25, 0.3633], ["Se", "2e", 0.7418, 0.25, 0.6168], ["Se", "2e", 0.7994, 0.25, 0.1312], ["Se", "2e", 0.9181, 0.25, 0.8447]], "relaxed_in": "r²SCAN+rVV10", "starting_structure": "a guess, made by putting other elements into another crystal's structure, and relaxing or resizing it with learned potentials"}, "values": {"band_gap_eV": 0.0}, "ground_state": {"method": "r²SCAN+rVV10", "program": "dft", "energy_above_hull_meV_per_atom": 0, "band_gap_eV": 0.0, "magnetic_order": "none"}, "notes_on_the_results": {"notes": ["The valence and conduction bands overlap, by at least 0.16 eV."]}, "run_times": {"this_property": ["HSE06 single point with band energies (16 atoms, 48 k-points, bands at 8 k-points): 76 s on 16 vCPUs (AMD EPYC).", "HSE06 single point (16 atoms, 48 k-points): 50 s on 16 vCPUs (AMD EPYC).", "Together these used 34 vCPU-minutes."]}}